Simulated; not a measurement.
{"formula": "ZnInON", "space_group": "Pmc2_1", "property": "band gap under pressure", "method": {"name": "r²SCAN, from cells of slightly less and more volume with the shape and atoms relaxed, at 0 K", "program": "dft", "known_error": "In our tests of r²SCAN on nine mostly stiff crystals without moments, the gap's dE/d ln V was on average 1.0 eV from the measured one and its dE/dP 7 meV per GPa, though a soft crystal's error per GPa can be many times that."}, "notes": ["The remaining notes are on the crystal's structure and ground state.", "The gap of an oxide of Zn, Cd, In or tetravalent Sn in r²SCAN is often half the real one."], "structure": {"cell": {"a": 3.453, "b": 5.809, "c": 5.452}, "sites": [["Zn", "2a", 0, 0.1772, 0], ["In", "2b", 0.5, 0.332, 0.4863], ["O", "2a", 0, 0.1568, 0.619], ["N", "2b", 0.5, 0.3168, 0.0973]], "relaxed_in": "r²SCAN", "starting_structure": "a calculated one from the Open Quantum Materials Database"}, "values": {"gap_slope_with_pressure_meV_per_GPa": 18.9, "gap_slope_with_log_volume_eV": -2.55, "least_direct_gap_slope_with_log_volume_eV": -2.35, "hydrostatic_bulk_modulus_GPa": 135}, "ground_state": {"method": "r²SCAN", "program": "dft", "energy_above_hull_meV_per_atom": 51, "band_gap_eV": 0.2, "magnetic_order": "none"}, "notes_on_the_results": {"notes": ["With 1% less and more volume (steps of 0.01 in ln V), and the shape and atoms relaxed, the pressure changes by +1.38 and −1.32 GPa, which is a bulk modulus of 135 GPa. Each 1% of volume changes a by 0.20%, b by 0.39% and c by 0.42%.", "The r²SCAN gap changes by +25 meV when squeezed and by −26 meV when stretched, so dE/d ln V is −2.55 eV and dE/dP is 18.9 meV per GPa.", "The least direct gap changes by +23 meV when squeezed and by −24 meV when stretched, so its dE/d ln V is −2.35 eV and its dE/dP is 17.5 meV per GPa."]}, "run_times": {"this_property": ["r²SCAN relaxation in a fixed cell, 6 runs (8 atoms, 350 k-points): from 7 s (1 step) to 14 s (5 steps) on 16 vCPUs (AMD EPYC), summing to 63 s.", "r²SCAN single point with band energies, 2 runs (8 atoms): 13 s (224 k-points, bands at 219 k-points) and 13 s (192 k-points, bands at 205 k-points) on 4 vCPUs (AMD EPYC).", "Together these used 19 vCPU-minutes."]}}